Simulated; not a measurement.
{"formula": "C10H11N3O4", "space_group": "P-1", "property": "spin–orbit splittings at the band edges", "method": {"name": "r²SCAN with spin–orbit coupling", "program": "dft", "known_error": "In our tests on 11 semiconductors with no atom heavier than tellurium, r²SCAN's split-off energies were typically 5% under the measured ones (in Carrier and Wei, arXiv:cond-mat/0403409), while its gaps are usually too narrow, and its spin splittings have had only one test against measurement (Sakano et al., arXiv:1205.3005)."}, "notes": ["The bands, and so the gap, were made self-consistent with spin–orbit coupling, with no atom moved.", "The crystal has an inversion, which with time reversal keeps every level twofold, so no band's spins are split.", "Coordinates of k are in the reciprocal axes of the conventional cell.", "The remaining notes are on the crystal's structure and ground state.", "In a crystal of molecules, the gap in r²SCAN+rVV10 was typically 35 to 45% narrower than by G₀W₀ in our tests."], "values": {"r²SCAN_gap_without_the_coupling_eV": 3.0, "r²SCAN_gap_with_the_coupling_eV": 3.0, "valence_top_at": "near k = (0.15, 0.04, −0.42)", "conduction_bottom_at": "near k = (0.5, −0.04, 0.09)", "valence_spin_splitting_meV": 0, "valence_spin_splitting_coefficient_α_eV_Å": 0, "conduction_spin_splitting_meV": 0, "conduction_spin_splitting_coefficient_α_eV_Å": 0}, "structure": {"cell": {"a": 4.796, "b": 8.549, "c": 12.202, "alpha": 86.45, "beta": 82.05, "gamma": 82.39}, "sites": [["C", "2i", 0.0542, 0.4734, 0.2525], ["C", "2i", 0.0557, 0.665, 0.5631], ["C", "2i", 0.066, 0.4313, 0.8415], ["C", "2i", 0.1221, 0.0064, 0.1451], ["C", "2i", 0.1317, 0.8936, 0.8343], ["C", "2i", 0.1668, 0.5465, 0.6481], ["C", "2i", 0.1981, 0.8957, 0.2269], ["C", "2i", 0.2054, 0.023, 0.6553], ["C", "2i", 0.2379, 0.7778, 0.9198], ["C", "2i", 0.2999, 0.9096, 0.7326], ["H", "2i", 0.1492, 0.358, 0.2219], ["H", "2i", 0.1708, 0.2748, 0.0149], ["H", "2i", 0.1442, 0.7518, 0.4153], ["H", "2i", 0.2314, 0.5276, 0.2748], ["H", "2i", 0.2469, 0.4354, 0.6084], ["H", "2i", 0.2583, 0.013, 0.0669], ["H", "2i", 0.342, 0.6063, 0.0835], ["H", "2i", 0.3266, 0.0402, 0.5745], ["H", "2i", 0.3546, 0.5891, 0.6717], ["H", "2i", 0.3926, 0.8146, 0.2139], ["H", "2i", 0.5, 0.8357, 0.7126], ["O", "2i", 0.1657, 0.2461, 0.4201], ["O", "2i", 0.2266, 0.6649, 0.4685], ["O", "2i", 0.3221, 0.4006, 0.8485], ["O", "2i", 0.4946, 0.7438, 0.926], ["N", "2i", 0.0377, 0.8811, 0.3247], ["N", "2i", 0.041, 0.7163, 0.9927], ["N", "2i", 0.1296, 0.6176, 0.0776]], "relaxed_in": "r²SCAN+rVV10", "starting_structure": "a measured one from the Crystallography Open Database"}, "ground_state": {"method": "r²SCAN+rVV10", "program": "dft", "energy_above_hull_meV_per_atom": 210, "magnetic_order": "none"}, "notes_on_the_results": {"notes": ["Without the coupling, neither edge is a threefold level that lies clear of the other bands, so no split-off energy is given.", "The remaining notes are on the crystal's structure and ground state.", "Its volume ends 6% smaller than in the measured structure from which it began. The calculation leaves out thermal and zero-point expansion."]}, "run_times": {"this_property": ["r²SCAN single point, 2 runs (56 atoms): 8 s (20 k-points) and 22 s (96 k-points) on 16 vCPUs (AMD EPYC).", "r²SCAN single point with band energies, 2 runs (56 atoms, 20 k-points): 10 s (bands at 32 k-points) and 18 s (bands at 87 k-points) on 16 vCPUs (AMD EPYC).", "r²SCAN+SOC single point with band energies (56 atoms, 20 k-points, with a search for the band edges over many further k-points): 25 s on 16 vCPUs (AMD EPYC).", "Together these used 22 vCPU-minutes."]}}